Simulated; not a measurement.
{"formula": "BaGaAl", "space_group": "Cm", "property": "orbital make-up of the electronic states", "method": {"name": "r²SCAN, with Löwdin's projections of the states", "program": "our DFT code", "known_error": "In our tests on 61 crystals, our DFT code and VASP agreed within 0.05 eV on a centre and 1 point on a share nine times in ten, but another choice of orbitals often changes a share by 10 to 60% of itself, and typically moves a centre by 0.1 eV, or by 0.3 for an early metal's d and 0.7 for a metal's p."}, "notes": ["Our DFT code projects the states on free atoms' orbitals, made orthogonal by Löwdin's method, and our own script averages over energy, so counts and shares are approximate.", "A shell's centre is the mean energy of the middle 80% of its filled states, over all its element's atoms, and its marks are the means around their 10% and 90% points. Its count includes its share of the bonds, so a formally empty shell has one too.", "Energies are from the Fermi level, and states are counted down to −17 eV. A shell may have gaps between its marks, so its centre is a mean and needn't be a level. Weight in a distant band can pull a mark far out, and the centre too.", "Densities of states are of both spins, and are converged to about 5%, except beside narrow peaks and in dips. Those at the Fermi level are averaged over about 0.1 eV, so beside a steep edge they take in its tail.", "The rest of the states lies in shells that aren't named, such as most elements' outer s, or in no orbital, as between the atoms. Most metals' empty p shells aren't projected on, so their neighbours' counts and shares take in part of that weight.", "The empty d shell of Ba is projected on for the shares, and not for the counts.", "The d shell of Ba is wide enough to take in part of the neighbours' states, so its weight at the Fermi level can be too high.", "These states are calculated without spin–orbit coupling, which would split Ba 5p."], "caution": "The crystal's structure or ground state is in some doubt; see the notes after the results.", "structure": {"cell": {"a": 11.812, "b": 4.387, "c": 8.013, "beta": 125.86}, "sites": [["Ba", "2a", 0, 0, 0], ["Ba", "2a", 0.1216, 0, 0.6733], ["Ga", "2a", 0.3472, 0, 0.511], ["Ga", "2a", 0.4302, 0, 0.2669], ["Al", "2a", 0.6978, 0, 0.4118], ["Al", "2a", 0.7833, 0, 0.1701]], "relaxed_in": "r²SCAN", "starting_structure": "a calculated one from the Alexandria database"}, "values": {"filled_shells": {"Ba 5p": {"electrons_per_atom": 5.9, "centre_eV": -13.96, "lower_mark_eV": -14.4, "upper_mark_eV": -13.5}, "Ga 4s": {"electrons_per_atom": 1.2, "centre_eV": -6.2, "lower_mark_eV": -8.4, "upper_mark_eV": -2.6}, "Ga 4p": {"electrons_per_atom": 2.6, "centre_eV": -2.32, "lower_mark_eV": -6.9, "upper_mark_eV": -0.5}, "Al 3p": {"electrons_per_atom": 2.5, "centre_eV": -2.41, "lower_mark_eV": -7.8, "upper_mark_eV": -0.5}}, "states_at_the_fermi_level_per_eV_per_atom": 0.46, "mean_states_per_eV_per_atom_in_ranges_from_the_fermi_level": {"−1.5 to 0 eV": 0.59, "−0.3 to 0 eV": 0.47, "0 to 0.3 eV": 0.41, "0 to 1.5 eV": 0.42}, "shares_at_the_fermi_level_percent": {"Ba 5d": 39, "Al 3p": 27, "Ga 4p": 26, "Ga 4s": 2, "the rest": 6}, "states_at_the_fermi_level_per_eV_per_atom_of_its_element": {"Ba 5d": 0.54, "Ga 4s": 0.023, "Ga 4p": 0.37, "Al 3p": 0.38}}, "ground_state": {"method": "r²SCAN", "program": "our DFT code", "energy_above_hull_meV_per_atom": 29, "magnetic_order": "none"}, "notes_on_the_results": {"notes": ["Within 1.5 eV of the Fermi level the density of states, per eV and atom and averaged over about 0.1 eV, is highest (0.85) at the lower end of that range. Within 1.5 eV of the Fermi level it is lowest (0.25) at +0.90 eV.", "The remaining notes are on the crystal's structure and ground state.", "The crystal lies 29 meV per atom above another structure of this formula, one from Alexandria in space group P4/nmm."]}, "run_times": {"this_property": ["Our DFT code, r²SCAN single point with density of states, 2 runs (6 atoms, 9×9×9 k-mesh, 17×17×17 k-mesh for the density of states): 2.7 to 3.3 min each on 16 vCPUs (Intel Xeon).", "Of these, the runs added for the analysis of the shells (methods run: r²SCAN) used 43 vCPU-minutes.", "Of these, the runs added for the analysis of the Fermi level (methods run: r²SCAN) used 53 vCPU-minutes.", "A calculation may also rest on runs that weren't added for it."]}}